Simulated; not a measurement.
{"formula": "Hf2TiNi4Si4", "space_group": "Immm", "property": "relaxed structure and formation energy", "method": {"name": "r²SCAN", "program": "dft", "known_error": "On alloys and other crystals with few anions or none in our tests, it missed measured formation enthalpies by 0.05 eV per atom and volumes by 1.5% on average. Its competing phases and elements may have used any of our builds. Put on one zero, their energies agreed within 0.13 meV per atom in nine of ten, but about one magnetic run in fifty ended in another state."}, "notes": ["A learned potential took the relaxation's first steps, and DFT finished it. No distortion of lower symmetry was looked for, except any that an order of spins or orbitals brings, so the crystal may be unstable against one.", "The values with spin–orbit coupling rest on a further run, with no atom moved. All the others leave it out.", "The hull is built from a list of measured and predicted phases of these elements, in the same method. Most of those were relaxed by a learned potential and then loosely by DFT, which in a few left the potential's cell as it was.", "In our tests the cohesive energies of 22 transition metals missed by 0.4 eV per atom on average, and a compound carries its elements' errors in proportion.", "The states at the Fermi level are averaged over about 0.1 eV.", "A label such as Si1 counts that element's sites, in the structure's order.", "Our list of phases has no other structure of this formula, so none was compared."], "structure": {"cell": {"a": 3.818, "b": 6.266, "c": 12.468}, "sites": [["Hf", "4i", 0, 0, 0.3738], ["Ti", "2b", 0, 0.5, 0.5], ["Ni", "8l", 0, 0.1998, 0.1771], ["Si", "4g", 0, 0.2994, 0], ["Si", "4j", 0.5, 0, 0.2102]], "relaxed_in": "r²SCAN", "before_relaxation": {"source": "a calculated one from the Open Quantum Materials Database", "space_group": "Immm", "cell": {"a": 3.831, "b": 6.277, "c": 12.541}, "sites": [["Hf", "4i", 0, 0, 0.3742], ["Ti", "2b", 0, 0.5, 0.5], ["Ni", "8l", 0, 0.1997, 0.1761], ["Si", "4g", 0, 0.2984, 0], ["Si", "4j", 0.5, 0, 0.2102]]}}, "values": {"formation_energy_eV_per_atom": -0.832, "energy_above_hull_meV_per_atom": 16, "cohesive_energy_eV_per_atom": 5.8, "band_gap_eV": 0.0, "states_at_fermi_level_per_eV_per_atom": 0.21, "unenhanced_sommerfeld_coefficient_mJ_per_K2_per_mol_of_atoms": 0.49, "density_g_per_cm3": 8.37, "volume_Å3_per_atom": 13.56, "magnetic_order": "none", "formation_energy_with_spin_orbit_eV_per_atom": -0.833, "band_gap_with_spin_orbit_eV": 0.0, "states_at_fermi_level_with_spin_orbit_per_eV_per_atom": 0.21, "dimensions_of_bonding": 3, "is_polar": false, "nearest_neighbours_Å": {"Ni–Si": 2.29, "Ti–Si": 2.62, "Hf–Ni": 2.75}, "neighbours": {"Hf": "6 Ni at 2.75 Å, 6 Si (4 at 2.78 and 2 at 2.79 Å), 1 Hf at 3.15 Å and 2 Ti at 3.51 Å [2 more Si at 3.30 Å]", "Ti": "6 Si (2 at 2.62 and 4 at 2.68 Å), 8 Ni at 3.18 Å and 4 Hf at 3.51 Å", "Ni": "4 Si (1 at 2.29, 2 at 2.32 and 1 at 2.35 Å), 3 Ni (1 at 2.50 and 2 at 2.71 Å) and 3 Hf at 2.75 Å", "Si1": "2 Ni at 2.29 Å, 1 Si at 2.51 Å, 2 Ti at 2.68 Å and 4 Hf at 2.78 Å", "Si2": "6 Ni (4 at 2.32 and 2 at 2.35 Å), 1 Ti at 2.62 Å and 2 Hf at 2.79 Å"}, "shortest_distances_of_other_pairs_Å": {"Ti–Ti": 3.82}, "lowest_mixture_of_other_formulas": [{"formula": "Hf3Ni4Si4", "space_group": "Immm", "share_of_atoms": 0.5, "formation_energy_eV_per_atom": -0.873, "structure_is_by_analogy": true}, {"formula": "TiNiSi", "space_group": "Pnma", "share_of_atoms": 0.273, "formation_energy_eV_per_atom": -0.867, "structure_is_from": "the Materials Project"}, {"formula": "HfNi2Si2", "space_group": "I4/mmm", "share_of_atoms": 0.227, "formation_energy_eV_per_atom": -0.774, "structure_is_from": "the Materials Project"}], "energy_above_that_mixture_meV_per_atom": 16}, "notes_on_the_results": {"notes": ["The formation energy is relative to hcp Hf, ω-Ti (lower in r²SCAN than its usual form), ferromagnetic fcc Ni and diamond Si.", "No lower state came from starting with parallel spins.", "It has no gap, as the valence and conduction bands overlap, by at least 0.36 eV.", "With spin–orbit coupling it has no gap, as the valence and conduction bands overlap by at least 0.35 eV. Without it there is none, as they overlap by at least 0.36 eV. The two overlaps come from different k-points, so a change in them needn't all be the coupling's."]}, "run_times": {"relaxation_and_ground_state": ["The learned potential PET-OMat, first guess at the structure, which DFT may not use (11 atoms): 9 s on 4 vCPUs (AMD EPYC).", "r²SCAN single point, 5 runs (11 atoms): from 10 s (243 k-points, light settings) to 24 s (648 k-points) on 4 vCPUs (AMD EPYC), summing to 85 s.", "r²SCAN relaxation (11 atoms, 240 k-points, 5 steps): 11 s on 16 vCPUs (AMD EPYC).", "r²SCAN single point with band energies, 2 runs (11 atoms, 320 k-points): 15 s (bands at 249 k-points) and 30 s (bands at 768 k-points) on 16 vCPUs (AMD EPYC).", "r²SCAN single point with band energies, 2 runs (11 atoms, 320 k-points): 21 s (bands at 51 k-points) and 24 s (bands at 40 k-points) on 4 vCPUs (AMD EPYC).", "r²SCAN single point with density of states (11 atoms, 135 k-points, 1,080-point k-mesh for the density of states): 6 s on 16 vCPUs (AMD EPYC).", "r²SCAN+SOC single point with density of states (11 atoms, 135 k-points, 1,080-point k-mesh for the density of states): 31 s on 16 vCPUs (AMD EPYC).", "r²SCAN+SOC single point with band energies (11 atoms, 135 k-points, bands at 13 k-points): 13 s on 16 vCPUs (AMD EPYC).", "Together these used 38 vCPU-minutes."]}}